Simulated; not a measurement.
{"material": "amorphous SiO₂/largely crystalline HfO₂ with an oxide layer of 75% Ac and 25% Mg", "family": "dipole layers between amorphous silica and largely crystalline hafnia", "design": {"dopant": "Mg", "codopant": "Ac", "share": 75}, "added_cations_1e14_per_cm2": {"Ac": 5.44, "Mg": 1.81}, "method": "Learned potentials made this structure. NEP89 quenched the two films, and PET-MAD relaxed them, and then, with every mass set to 25 u, melted the middle of the stack at 5000 K, held it at 3200 K for 4.5 ps, cooled it to 1400 K in 9 ps and then to 100 K, and relaxed it. r²SCAN at 500 eV (PAW, Γ point, dipole correction) then relaxed it for up to 12 steps, towards 0.12 eV/Å. Atoms tagged 0 stayed where the potentials put them, and those tagged 2 moved as one body. The undoped stacks' and crystalline oxides' values were calculated beforehand in the DFT code, with the same PAW files. A threshold shift is the vacuum step of a blank, which is the same stack with a layer of HfO₂, less this stack's.", "check_against_measurements": "This method missed its check: for six elements, differences between mean shifts were 0.32 V off, where 0.25 was allowed and predicting no change gives 0.44. That supports a large change's direction, and not its size. The other quantities are unchecked. No measured shift was compared for Ac.", "limits": "There is no silicon channel, gate metal or fixed charge, and the layer was put at the interface by hand. The potentials have no explicit long-range electrostatics. PET-MAD's energies favour large dipoles more than r²SCAN's do, so it probably exaggerates differences between layers. The slab's free faces can set its gap. The melt's height is fixed by an assumed volume for each oxide, which the added thickness mostly repeats.", "note": "This is one small glass. Its step scatters from glass to glass by 0.6 to 1.2 V, depending on the layer, so only the mean of many is a prediction. A state's shares are as the DFT code divides it among the atoms, and another division would give other shares.", "zero_of_the_shifts": "The blank only adds HfO₂ to HfO₂, which should shift nothing, yet its vacuum step lies 0.26 ± 0.05 V from that of the stack with no layer, for an unknown cause. So the zero of these shifts is unsure by about that much, and those from the blank were mostly more negative than the measured ones.", "threshold_shift_of_all_cells_V": {"mean": -0.437, "standard_error": 0.076, "cells": 127, "mean_from_the_stack_with_no_layer": -0.168}, "r2SCAN": {"vacuum_step_hafnia_less_silica_eV": -2.304, "slab_gap_eV": 3.39, "highest_filled_state_shares": {"O": 0.82, "Si": 0.01, "Hf": 0.01, "Ac": 0.16, "Mg": 0.0}, "lowest_empty_state_shares": {"O": 0.41, "Si": 0.0, "Hf": 0.59, "Ac": 0.0, "Mg": 0.0}, "threshold_shift_V": 0.682, "largest_force_left_eV_per_angstrom": 0.098, "dopants": {"Ac": {"effective_coordination_number": 5.19, "oxygen_bond_angstrom": 2.518, "share_of_its_oxygens_on_Si": 0.46, "share_of_its_oxygens_on_Hf": 0.5}, "Mg": {"effective_coordination_number": 3.8, "oxygen_bond_angstrom": 2.007, "share_of_its_oxygens_on_Si": 0.57, "share_of_its_oxygens_on_Hf": 0.43}}, "Si_O_Si_bridges": 43, "oxygens_on_one_Si": 10, "O_O_bonds": 0}, "structure_from_the_learned_potentials": {"cell_angstrom": [10.5, 10.5, 29.0], "elements": "O Si O Si O O O Si Si Si Si O O O O O O O Si O O O O O O O O Si Si O O O Si Si Si Si O O O O O Si O Si Si O O Si O O O Si Si Si O O Si O O O O O O O O O O Si Si O O Si O O O O Hf O Hf O Hf O O O O O O O Hf O O O O Hf O Hf Hf Hf Hf Hf O O O O O O O O Hf Hf O O O O O O O O Hf Hf O O Hf O Hf O O Hf O Hf O Hf O O Hf O Hf O Hf Hf O Hf O O Ac Ac Mg O O Ac O O O O O Ac O Ac Ac O O O Mg", "tags": "1110001101110111100011001101110100101100111100011110000000010000010000011221121111111212211212212211222212111121112221121222222221121121221211221111111111111111111", "positions_angstrom": [[8.425, 4.246, 11.391], [8.717, 2.087, 13.769], [6.855, 2.659, 9.737], [8.991, 2.382, 6.171], [5.299, 9.043, 7.07], [9.316, 6.219, 5.085], [0.79, 6.668, 14.086], [8.799, 0.434, 11.27], [4.609, 7.704, 7.653], [2.148, 4.879, 11.134], [4.672, 3.753, 12.769], [2.723, 1.572, 10.599], [9.418, 9.768, 7.433], [9.477, 8.589, 13.91], [7.087, 5.334, 9.575], [3.111, 4.072, 12.213], [4.302, 5.244, 9.381], [3.86, 3.095, 7.958], [1.38, 1.75, 6.53], [6.755, 5.609, 5.078], [7.7, 1.047, 14.542], [4.472, 7.785, 9.261], [10.026, 8.776, 5.084], [5.055, 3.831, 5.819], [5.796, 3.996, 11.626], [8.718, 0.883, 9.714], [8.08, 2.36, 7.525], [4.257, 6.59, 10.341], [9.649, 5.283, 11.217], [0.91, 8.292, 11.994], [10.437, 7.407, 7.283], [7.831, 9.74, 11.656], [5.292, 5.45, 5.751], [2.692, 6.386, 6.102], [2.567, 0.732, 9.259], [8.342, 5.941, 8.711], [5.262, 6.835, 11.543], [9.672, 5.661, 9.638], [0.071, 2.704, 6.444], [8.96, 0.892, 5.467], [2.024, 4.207, 9.66], [10.407, 7.566, 13.084], [0.614, 4.756, 11.723], [0.66, 9.315, 10.747], [9.948, 10.167, 5.934], [8.339, 5.241, 7.27], [8.464, 3.611, 5.252], [7.558, 1.528, 8.798], [10.429, 0.099, 11.47], [1.854, 9.822, 9.816], [4.529, 2.212, 13.295], [4.161, 2.634, 6.436], [5.199, 0.071, 7.585], [8.218, 5.172, 5.651], [0.951, 0.298, 5.932], [2.693, 2.35, 5.765], [10.4, 7.28, 5.652], [2.547, 5.174, 7.195], [3.906, 0.121, 8.564], [10.141, 8.573, 9.765], [8.208, 7.57, 8.552], [5.4, 6.366, 7.118], [3.919, 6.022, 5.068], [6.625, 0.3, 8.293], [1.715, 1.569, 8.094], [8.599, 1.752, 12.186], [4.995, 1.237, 6.459], [9.597, 8.398, 8.282], [3.162, 4.442, 8.523], [3.12, 7.67, 6.996], [1.366, 6.71, 5.25], [7.012, 4.031, 10.566], [10.217, 1.704, 14.301], [1.852, 9.781, 23.928], [1.853, 6.283, 23.932], [0.05, 1.005, 18.122], [4.352, 4.667, 19.773], [1.85, 2.781, 23.928], [6.773, 9.962, 18.333], [0.225, 6.212, 20.324], [4.239, 0.932, 19.768], [2.54, 1.352, 18.768], [5.446, 1.011, 18.18], [5.498, 6.268, 20.319], [8.304, 6.41, 19.468], [4.257, 4.534, 21.919], [8.003, 1.092, 17.908], [9.507, 4.539, 21.917], [3.003, 8.032, 23.504], [5.546, 8.824, 14.585], [0.196, 9.908, 20.241], [9.51, 8.031, 21.919], [2.588, 4.204, 18.801], [3.0, 1.032, 23.501], [6.778, 1.034, 22.115], [1.404, 6.142, 18.537], [0.417, 9.781, 22.399], [5.668, 6.283, 22.403], [4.519, 8.001, 19.764], [9.447, 7.982, 19.865], [9.504, 1.038, 21.916], [1.532, 4.534, 22.114], [9.543, 9.785, 23.867], [9.541, 2.786, 23.868], [8.26, 9.67, 19.653], [9.545, 6.283, 23.874], [5.568, 9.829, 20.244], [1.663, 6.031, 16.614], [1.426, 9.934, 18.526], [9.165, 4.652, 19.832], [6.782, 4.534, 22.113], [4.379, 6.704, 16.079], [0.103, 2.742, 20.169], [2.591, 10.143, 13.814], [4.253, 1.033, 21.918], [7.104, 6.283, 23.931], [4.294, 9.784, 23.876], [5.81, 2.795, 15.923], [6.817, 2.87, 17.696], [8.249, 1.034, 23.5], [3.179, 6.57, 19.323], [4.294, 6.281, 23.872], [8.253, 8.032, 23.502], [1.537, 8.033, 22.112], [3.0, 4.531, 23.502], [7.101, 2.785, 23.929], [6.784, 8.032, 22.114], [5.664, 2.784, 22.402], [7.103, 9.782, 23.929], [9.23, 1.153, 19.693], [2.736, 6.391, 11.011], [5.665, 9.782, 22.403], [8.043, 2.984, 19.596], [8.067, 4.063, 16.8], [0.414, 2.784, 22.399], [5.519, 8.323, 18.049], [8.251, 4.534, 23.502], [1.528, 1.032, 22.112], [1.197, 2.8, 18.286], [0.416, 6.284, 22.403], [5.011, 2.77, 20.271], [6.123, 7.677, 16.05], [4.259, 8.039, 21.921], [4.291, 2.783, 23.871], [9.552, 10.251, 15.736], [3.767, 4.436, 16.17], [6.883, 4.441, 15.011], [7.606, 9.079, 16.719], [9.345, 6.585, 12.2], [2.689, 8.183, 14.943], [7.234, 6.416, 15.03], [5.373, 4.324, 18.113], [1.415, 3.187, 16.358], [3.125, 9.493, 19.488], [8.424, 3.638, 14.095], [1.991, 1.49, 12.807], [10.454, 4.598, 18.245], [10.158, 4.757, 15.607], [6.954, 7.878, 12.738], [0.421, 7.995, 18.466], [1.471, 9.557, 16.587], [5.032, 4.685, 14.035], [5.78, 1.384, 14.562]]}, "structure_after_r2SCAN": {"cell_angstrom": [10.5, 10.5, 29.0], "elements": "O Si O Si O O O Si Si Si Si O O O O O O O Si O O O O O O O O Si Si O O O Si Si Si Si O O O O O Si O Si Si O O Si O O O Si Si Si O O Si O O O O O O O O O O Si Si O O Si O O O O Hf O Hf O Hf O O O O O O O Hf O O O O Hf O Hf Hf Hf Hf Hf O O O O O O O O Hf Hf O O O O O O O O Hf Hf O O Hf O Hf O O Hf O Hf O Hf O O Hf O Hf O Hf Hf O Hf O O Ac Ac Mg O O Ac O O O O O Ac O Ac Ac O O O Mg", "tags": "1110001101110111100011001101110100101100111100011110000000010000010000011221121111111212211212212211222212111121112221121222222221121121221211221111111111111111111", "positions_angstrom": [[8.42, 4.275, 11.366], [8.735, 2.17, 13.713], [6.855, 2.651, 9.732], [8.991, 2.382, 6.171], [5.299, 9.043, 7.07], [9.316, 6.219, 5.085], [0.78, 6.694, 14.033], [8.834, 0.491, 11.232], [4.609, 7.704, 7.653], [2.132, 4.902, 11.097], [4.676, 3.81, 12.732], [2.788, 1.641, 10.555], [9.418, 9.768, 7.433], [9.487, 8.642, 13.832], [7.076, 5.333, 9.544], [3.11, 4.138, 12.191], [4.298, 5.245, 9.374], [3.86, 3.095, 7.958], [1.38, 1.75, 6.53], [6.755, 5.609, 5.078], [7.735, 1.133, 14.499], [4.468, 7.789, 9.254], [10.026, 8.776, 5.084], [5.055, 3.831, 5.819], [5.786, 4.001, 11.577], [8.77, 0.924, 9.669], [8.08, 2.36, 7.525], [4.24, 6.594, 10.33], [9.65, 5.298, 11.186], [0.948, 8.33, 11.977], [10.437, 7.407, 7.283], [7.844, 9.812, 11.587], [5.292, 5.45, 5.751], [2.692, 6.386, 6.102], [2.587, 0.762, 9.258], [8.342, 5.941, 8.711], [5.235, 6.813, 11.538], [9.686, 5.658, 9.604], [0.071, 2.704, 6.444], [8.96, 0.892, 5.467], [2.005, 4.211, 9.635], [10.416, 7.601, 13.031], [0.607, 4.754, 11.696], [0.681, 9.346, 10.733], [9.948, 10.167, 5.934], [8.339, 5.241, 7.27], [8.464, 3.611, 5.252], [7.562, 1.528, 8.794], [10.451, 0.134, 11.444], [1.88, 9.864, 9.827], [4.528, 2.288, 13.291], [4.161, 2.634, 6.436], [5.199, 0.071, 7.585], [8.218, 5.172, 5.651], [0.951, 0.298, 5.932], [2.693, 2.35, 5.765], [10.4, 7.28, 5.652], [2.547, 5.174, 7.195], [3.906, 0.121, 8.564], [10.177, 8.585, 9.747], [8.208, 7.57, 8.552], [5.4, 6.366, 7.118], [3.919, 6.022, 5.068], [6.625, 0.3, 8.293], [1.715, 1.569, 8.094], [8.624, 1.818, 12.134], [4.995, 1.237, 6.459], [9.597, 8.398, 8.282], [3.162, 4.442, 8.523], [3.12, 7.67, 6.996], [1.366, 6.71, 5.25], [7.012, 4.035, 10.541], [10.245, 1.836, 14.249], [1.873, 9.895, 23.838], [1.874, 6.398, 23.842], [0.086, 1.119, 18.052], [4.395, 4.778, 19.674], [1.871, 2.895, 23.838], [6.84, 10.05, 18.267], [0.263, 6.319, 20.247], [4.29, 1.032, 19.659], [2.582, 1.464, 18.714], [5.468, 1.074, 18.075], [5.538, 6.377, 20.248], [8.363, 6.514, 19.357], [4.278, 4.648, 21.829], [8.036, 1.196, 17.868], [9.527, 4.653, 21.828], [3.023, 8.146, 23.414], [5.639, 8.884, 14.592], [0.254, 10.008, 20.177], [9.531, 8.145, 21.829], [2.618, 4.317, 18.76], [3.02, 1.146, 23.411], [6.798, 1.148, 22.025], [1.457, 6.247, 18.433], [0.437, 9.896, 22.309], [5.688, 6.397, 22.313], [4.56, 8.105, 19.664], [9.495, 8.088, 19.759], [9.524, 1.152, 21.826], [1.553, 4.648, 22.024], [9.564, 9.9, 23.777], [9.562, 2.9, 23.778], [8.311, 9.779, 19.612], [9.566, 6.397, 23.784], [5.617, 9.939, 20.178], [1.745, 6.148, 16.539], [1.482, 10.061, 18.446], [9.218, 4.752, 19.719], [6.802, 4.649, 22.023], [4.497, 6.759, 16.065], [0.144, 2.865, 20.106], [2.659, 10.225, 13.815], [4.274, 1.147, 21.828], [7.125, 6.397, 23.842], [4.315, 9.898, 23.786], [5.864, 2.868, 15.864], [6.853, 2.961, 17.62], [8.269, 1.148, 23.41], [3.231, 6.684, 19.223], [4.315, 6.395, 23.782], [8.274, 8.146, 23.413], [1.558, 8.147, 22.022], [3.02, 4.645, 23.412], [7.121, 2.899, 23.84], [6.805, 8.146, 22.024], [5.684, 2.898, 22.312], [7.124, 9.896, 23.839], [9.265, 1.265, 19.606], [2.692, 6.418, 10.937], [5.686, 9.896, 22.313], [8.095, 3.091, 19.547], [8.1, 4.161, 16.773], [0.435, 2.898, 22.309], [5.596, 8.407, 18.004], [8.272, 4.648, 23.412], [1.549, 1.147, 22.022], [1.246, 2.907, 18.206], [0.437, 6.398, 22.313], [5.072, 2.873, 20.197], [6.232, 7.729, 16.025], [4.28, 8.153, 21.831], [4.311, 2.897, 23.781], [9.633, 10.322, 15.645], [3.791, 4.499, 16.098], [6.901, 4.529, 14.941], [7.725, 9.126, 16.73], [9.365, 6.628, 12.129], [2.792, 8.234, 14.864], [7.334, 6.482, 14.984], [5.413, 4.408, 18.046], [1.51, 3.265, 16.302], [3.191, 9.605, 19.386], [8.424, 3.72, 14.03], [2.018, 1.56, 12.765], [10.507, 4.699, 18.149], [10.184, 4.826, 15.494], [6.988, 7.93, 12.675], [0.467, 8.104, 18.396], [1.522, 9.652, 16.546], [5.068, 4.756, 13.975], [5.808, 1.437, 14.507]]}, "run_times": ["melt and quench of 2 cells with the learned potential PET-MAD, 64 runs (163 atoms): 2,132 to 4,833 s each on 4 vCPUs (AMD EPYC, Intel Xeon).", "r²SCAN relaxation, 127 runs (163 atoms): 269 to 2,180 s each on 16 vCPUs (AMD EPYC, Intel Xeon).", "HSE06 single point, 4 runs (163 atoms): 701 to 1,604 s each on 16 vCPUs (AMD EPYC, Intel Xeon)."]}